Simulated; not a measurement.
{"formula": "Li2CeN2", "space_group": "P-3m1", "property": "Seebeck coefficient against doping and temperature", "of": {"carriers": "holes"}, "method": {"name": "Boltzmann equation at a constant relaxation time, on HSE06's bands with spin–orbit coupling, as our own script fitted them to its levels and r²SCAN's", "program": "The DFT code and BoltzTraP2 26.3.1", "known_error": "In our only tests with gaps over 1 eV in r²SCAN, on three oxides and TiCoSb, whose gaps reach 2.2 eV, it fell short of all 14 measured coefficients, typically by a third."}, "notes": ["BoltzTraP2 interpolated the bands from 122 k-points that symmetry leaves distinct, and misses further points near the edges by about 2 meV.", "Each mass is that of one parabolic band with as many holes and the same conductivity or Seebeck coefficient.", "The values without an axis are for grains of all orientations side by side.", "While one sign of carrier conducts, the coefficient depends on how the relaxation time changes with energy, and not on its length. The second set of values has scattering in proportion to the density of states, which in doped crystals missed measurements by more, nearly always falling short, and sometimes had the wrong sign.", "Doping only moves the Fermi level in the static crystal's bands, which is crude at 10²¹ per cm³. Phonon drag and polarons are left out, and whether the crystal can be so doped or so heated isn't calculated.", "The remaining notes are on the crystal's structure and ground state.", "The gap in r²SCAN is typically 20 to 30% too narrow, by our tests."], "structure": {"cell": {"a": 3.575, "c": 5.44}, "sites": [["Li", "2d", "1/3", "2/3", 0.396], ["Ce", "1a", 0, 0, 0], ["N", "2d", "1/3", "2/3", 0.7726]], "relaxed_in": "r²SCAN", "starting_structure": "a calculated one from the Materials Project"}, "values": {"net_doping_per_cm3": [1e+18, 1e+19, 1e+20, 1e+21], "seebeck_coefficient_microvolt_per_K": {"300 K": [550, 354, 172, 84], "600 K": [681, 484, 294, 154], "900 K": [772, 574, 379, 208]}, "seebeck_coefficient_with_scattering_by_density_of_states_microvolt_per_K": {"300 K": [489, 294, 115, 5], "600 K": [584, 386, 194, 41], "900 K": [654, 456, 261, 88]}, "seebeck_coefficient_by_axis_microvolt_per_K": {"a": {"300 K": [551, 354, 173, 87], "600 K": [683, 486, 297, 155], "900 K": [773, 575, 380, 208]}, "c": {"300 K": [550, 353, 171, 78], "600 K": [677, 480, 290, 151], "900 K": [770, 572, 377, 208]}}, "conductivity_over_relaxation_time_1e18_per_ohm_m_s": {"300 K": [0.028, 0.27, 2.6, 22], "600 K": [0.023, 0.23, 2.3, 19], "900 K": [0.019, 0.19, 1.8, 16]}, "conductivity_over_relaxation_time_by_axis_1e18_per_ohm_m_s": {"a": {"300 K": [0.027, 0.26, 2.6, 21], "600 K": [0.023, 0.23, 2.2, 19], "900 K": [0.018, 0.18, 1.8, 16]}, "c": {"300 K": [0.03, 0.3, 2.8, 22], "600 K": [0.025, 0.25, 2.4, 20], "900 K": [0.02, 0.2, 1.9, 17]}}, "fermi_level_below_the_valence_band_top_eV": {"300 K": [-0.1, -0.04, 0.04, 0.18], "600 K": [-0.27, -0.15, -0.02, 0.14], "900 K": [-0.47, -0.3, -0.11, 0.09]}, "conductivity_mass_in_electron_masses": {"300 K": [1.0, 1.0, 1.1, 1.3], "600 K": [1.2, 1.2, 1.2, 1.4], "900 K": [1.5, 1.5, 1.5, 1.7]}, "seebeck_mass_in_electron_masses": {"300 K": [1.6, 1.6, 1.6, 2.9], "600 K": [2.1, 2.2, 2.3, 3.2], "900 K": [2.9, 2.9, 3.0, 3.4]}, "highest_power_factor_over_relaxation_time_1e10_W_per_m_K2_s": {"300 K": 15, "600 K": 46, "900 K": 71}, "doping_at_that_power_factor_per_cm3": {"300 K": 1e+21, "600 K": 1e+21, "900 K": 1e+21}, "seebeck_coefficient_at_that_power_factor_microvolt_per_K": {"300 K": 84, "600 K": 154, "900 K": 208}, "with_a_coefficient_of_at_least_100_microvolt_per_K": {"highest_power_factor_over_relaxation_time_1e10_W_per_m_K2_s": {"300 K": 9.7}, "doping_at_that_power_factor_per_cm3": {"300 K": 4e+20}, "seebeck_coefficient_at_that_power_factor_microvolt_per_K": {"300 K": 101}}, "gap_of_these_bands_eV": 2.68}, "ground_state": {"method": "r²SCAN", "program": "dft", "energy_above_hull_meV_per_atom": 0, "magnetic_order": "none"}, "notes_on_the_results": {"notes": ["The bands are r²SCAN's, corrected by a fit to HSE06's own levels at 92 k-points. Near the edges the fit misses a point that is left out of it by about 8 meV, on average.", "The bands have a gap of 2.68 eV, against a gap of 1.40 eV in r²SCAN with spin–orbit coupling. HSE06 places f bands only roughly, so these results would be unreliable if the narrow f bands of Ce lay near a band edge, which this calculation doesn't tell.", "Within 0.3 eV of their top, the valence bands have maxima at K (2 valleys) and at L (3 valleys, 0.16 eV lower). Near the conduction band's bottom the fit misses one of HSE06's own levels by 27 meV. Valleys with a barrier of under 15 meV between them count as one.", "The highest power factor is sought among the dopings of 10¹⁷ to 10²¹ per cm³ that give the coefficient the carriers' own sign, and leave the Fermi level within 0.5 eV of the gap. At 300, 600 and 900 K it is still rising at one of those limits. At 300 K its coefficient is under 100 μV/K in size, so the carriers' own conduction of heat would leave a poor thermoelectric."]}, "run_times": {"this_property": ["r²SCAN+SOC single point with band energies, 4 runs (5 atoms, 240 k-points): from 8 s (bands at 20 k-points) to 15 s (bands at 82 k-points) on 4 vCPUs, summing to 46 s.", "Gaussian-process model of a hybrid's correction to the bands, 4 runs: 1 to 2 s each on 4 vCPUs (AMD EPYC), summing to 7 s.", "HSE06+SOC single point with band energies, 3 runs (5 atoms, 144 k-points, light settings): from 3.5 min to 9.7 min (both of those: bands at 20 k-points) on 16 vCPUs, summing to 20 min.", "BoltzTraP2, band interpolation and Boltzmann transport (5 atoms, 10 bands, 122 irreducible k-points): 10 s on 4 vCPUs (AMD EPYC).", "BoltzTraP2, band interpolation and search for valleys (5 atoms, 10 bands, 122 irreducible k-points): 2 s on 4 vCPUs (AMD EPYC).", "Together these used 5.4 vCPU-hours."]}}